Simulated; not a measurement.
{"formula": "Mg5Au2Ge", "space_group": "Pbam", "property": "Mössbauer parameters", "of": {"nucleus": "197Au"}, "method": {"name": "r²SCAN", "program": "dft", "known_error": "Those of linear gold(I) were 11 to 38% too small, and those of square-planar gold(III) up to 1.9 mm/s off, most of all where the measured one is near zero."}, "notes": ["Spin–orbit coupling is left out, which can move the gradients at and beside Au. In our tests it moved some heavy elements' by next to nothing, and Bi's in Bi₂Se₃ by over half.", "The line was fitted to shifts from −1.47 to +2.45 mm/s, so one outside that range may be further off."], "structure": {"cell": {"a": 6.344, "b": 11.209, "c": 4.345}, "sites": [["Mg", "2a", 0, 0, 0], ["Mg", "4g", 0.1484, 0.2744, 0], ["Mg", "4h", 0.1684, 0.6001, 0.5], ["Au", "4h", 0.0807, 0.8432, 0.5], ["Ge", "2c", 0, 0.5, 0]], "relaxed_in": "r²SCAN", "starting_structure": "a calculated one from the Alexandria database"}, "values": {"sites": {"Au": {"isomer_shift_mm_per_s": null, "quadrupole_splitting_mm_per_s": 1.44, "Vzz_1e21_V_per_m2": 13.6, "asymmetry": 0.1, "Vzz_axis": "at 43° to its shortest bond (to Mg)"}}}, "ground_state": {"method": "r²SCAN", "program": "dft", "energy_above_hull_meV_per_atom": 77, "magnetic_order": "none"}, "notes_on_the_results": {"notes": ["The parameters are for atoms at rest. Velocities are for the γ ray of 77.3 keV. The splitting has the sign of eQVzz, for the ground level's tabulated quadrupole moment Q of +547 mb (Stone, IAEA, INDC(NDS)-0833, 2021).", "At Au the isomer shift comes out as +5.77 mm/s.", "At Au, a coarser mesh of k-points changes the quadrupole splitting by 0.08 mm/s.", "By Löwdin's projections in the DFT code, Au's d orbitals hold 9.84 electrons, and dxy + dx²−y² − (dxz + dyz)/2 − dz² is −0.02, with z along the axis of Vzz. These counts move charge from anions to cations, so they compare only between sites with like neighbours, and to about 0.03 electron. A positive imbalance makes Vzz more positive, but uneven p orbitals, which aren't counted, often outweigh it.", "The isomer shift is against a source in Pt, from the density at the nucleus by a straight line that is fitted to the measured shifts of 12 sites. It misses those by nearly a fifth of their range, so the shift isn't given as a value."]}, "run_times": {"this_property": ["r²SCAN single point with electric field gradients (16 atoms, 560 k-points): 2.2 min on 4 vCPUs (Intel Xeon).", "r²SCAN single point with electric field gradients on a coarser k-mesh as a check (16 atoms, 288 k-points): 52 s on 4 vCPUs (Intel Xeon).", "r²SCAN single point (16 atoms, 288 k-points): 28 s on 16 vCPUs (Intel Xeon).", "Together these used 20 vCPU-minutes."]}}